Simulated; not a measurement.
{"formula": "Ca3YIn2", "space_group": "Pmc2_1", "property": "plasma frequency and Fermi velocity", "method": {"name": "r²SCAN", "program": "The DFT code and BoltzTraP2 26.3.1", "known_error": "In our tests on 28 metals, its plasma frequencies missed the measured ones by 13% in the median and were mostly too high, most of all in the magnets Fe and FeSn, at 1.7 and 2.6 times the measured."}, "notes": ["BoltzTraP2 interpolated the bands from 260 irreducible k-points. The sums over the Fermi surface are at 300 K, without spin–orbit coupling. The plasma frequency is Drude's, unscreened. All electrons are taken to have one mean free path λ, which isn't calculated. Correlations that make electrons heavier are left out."], "structure": {"cell": {"a": 5.274, "b": 9.789, "c": 7.181}, "sites": [["Ca", "2a", 0, 0.052, 0], ["Ca", "2a", 0, 0.3148, 0.3566], ["Ca", "2b", 0.5, 0.1802, 0.7082], ["Y", "2b", 0.5, 0.4522, 0.0608], ["In", "2a", 0, 0.367, 0.8085], ["In", "2b", 0.5, 0.1498, 0.2495]], "relaxed_in": "r²SCAN", "starting_structure": "a calculated one from the Alexandria database"}, "values": {"plasma_frequency_eV": 1.83, "rms_fermi_velocity_1e5_m_per_s": 2.28, "resistivity_times_mean_free_path_1e-16_ohm_m2": 35.9, "lowest_plasma_frequency_eV": 1.43, "highest_plasma_frequency_eV": 2.33, "resistivity_times_mean_free_path_along_best_axis_1e-16_ohm_m2": 24.6, "resistivity_times_mean_free_path_along_worst_axis_1e-16_ohm_m2": 52.4}, "ground_state": {"method": "r²SCAN", "program": "dft", "energy_above_hull_meV_per_atom": 23, "magnetic_order": "none"}, "notes_on_the_results": {"notes": ["The plasma frequency is 2.33 eV along a, 1.62 along c and 1.43 along b, with a root mean square of 1.83. On their own k-mesh, these sums have 0.76 states per eV and atom at the Fermi level.", "The resistivity times λ is 24.6 × 10⁻¹⁶ Ω m² along a, 42.1 along c and 52.4 along b, with a harmonic mean of 35.9."]}, "run_times": {"this_property": ["r²SCAN single point with band energies, 5 runs (12 atoms, 120 k-points): from 18 s (bands at 48 k-points) to 49 s (bands at 320 k-points) on 16 vCPUs (AMD EPYC), summing to 2.5 min.", "BoltzTraP2, band interpolation and Boltzmann transport, 3 runs (12 atoms, 7 bands): from 3 s (48 irreducible k-points) to 3 s (260 irreducible k-points) on 4 vCPUs (AMD EPYC), summing to 9 s.", "Together these used 41 vCPU-minutes."]}}